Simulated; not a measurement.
{"material": "amorphous SiO₂/largely crystalline HfO₂ with an oxide layer of 75% V and 25% Sn", "family": "dipole layers between amorphous silica and largely crystalline hafnia", "design": {"dopant": "Sn", "codopant": "V", "share": 75}, "added_cations_1e14_per_cm2": {"Sn": 1.81, "V": 5.44}, "method": "Learned potentials made this structure. NEP89 quenched the two films, and PET-MAD relaxed them, and then, with every mass set to 25 u, melted the middle of the stack at 5000 K, held it at 3200 K for 4.5 ps, cooled it to 1400 K in 9 ps and then to 100 K, and relaxed it. r²SCAN at 500 eV (PAW, Γ point, dipole correction) then relaxed it for up to 12 steps, towards 0.12 eV/Å. Atoms tagged 0 stayed where the potentials put them, and those tagged 2 moved as one body. The undoped stacks' and crystalline oxides' values were calculated beforehand in the DFT code, with the same PAW files. A threshold shift is the vacuum step of a blank, which is the same stack with a layer of HfO₂, less this stack's.", "check_against_measurements": "This method missed its check: for six elements, differences between mean shifts were 0.32 V off, where 0.25 was allowed and predicting no change gives 0.44. That supports a large change's direction, and not its size. The other quantities are unchecked. No measured shift was compared for Sn. No measured shift was compared for V.", "limits": "There is no silicon channel, gate metal or fixed charge, and the layer was put at the interface by hand. The potentials have no explicit long-range electrostatics. PET-MAD's energies favour large dipoles more than r²SCAN's do, so it probably exaggerates differences between layers. The slab's free faces can set its gap. The melt's height is fixed by an assumed volume for each oxide, which the added thickness mostly repeats.", "note": "This is one small glass. Its step scatters from glass to glass by 0.6 to 1.2 V, depending on the layer, so only the mean of many is a prediction. A state's shares are as the DFT code divides it among the atoms, and another division would give other shares.", "zero_of_the_shifts": "The blank only adds HfO₂ to HfO₂, which should shift nothing, yet its vacuum step lies 0.26 ± 0.05 V from that of the stack with no layer, for an unknown cause. So the zero of these shifts is unsure by about that much, and those from the blank were mostly more negative than the measured ones. This layer's mean shift is negative from the blank and positive from the stack with no layer, so the calculation doesn't show which way it moves a threshold.", "threshold_shift_of_all_cells_V": {"mean": -0.144, "standard_error": 0.078, "cells": 119, "mean_from_the_stack_with_no_layer": 0.134}, "r2SCAN": {"vacuum_step_hafnia_less_silica_eV": -3.148, "slab_gap_eV": 2.733, "highest_filled_state_shares": {"Si": 0.03, "O": 0.96, "Hf": 0.0, "Sn": 0.0, "V": 0.0}, "lowest_empty_state_shares": {"Si": 0.0, "O": 0.26, "Hf": 0.04, "Sn": 0.0, "V": 0.7}, "threshold_shift_V": 1.455, "largest_force_left_eV_per_angstrom": 0.12, "dopants": {"Sn": {"effective_coordination_number": 4.26, "oxygen_bond_angstrom": 1.969, "share_of_its_oxygens_on_Si": 0.5, "share_of_its_oxygens_on_Hf": 0.25}, "V": {"effective_coordination_number": 3.59, "oxygen_bond_angstrom": 1.691, "share_of_its_oxygens_on_Si": 0.36, "share_of_its_oxygens_on_Hf": 0.27}}, "Si_O_Si_bridges": 42, "oxygens_on_one_Si": 12, "O_O_bonds": 0}, "structure_from_the_learned_potentials": {"cell_angstrom": [10.5, 10.5, 30.0], "elements": "Si O O O O O Si O O O O O Si Si O Si O O O Si O O O Si O Si Si Si O O Si Si O Si Si Si O O O Si Si O Si O O Si O O O O O Si O Si O O O O Si O Si O Si O O O O O O O O O O O O O O O Hf Hf O O O O O Hf Hf Hf Hf O O O O O O O Hf O Hf Hf O Hf O Hf Hf O O O O O Hf O O O O O O Hf O O O Hf O O Hf Hf O Hf O O Hf O Hf Hf O Hf O O O O O O Hf Hf O Sn O O O V V O V O V V O O O O O O O O Sn O O O O O V", "tags": "110111110011111110000100100001110110001000001000001010101010001011100111111222121221212111212211212222212221112112122112121111122212212211122211111111111111111111111111111", "positions_angstrom": [[8.382, 5.317, 15.732], [6.276, 5.482, 21.004], [5.498, 1.942, 7.839], [5.276, 6.209, 11.045], [1.222, 3.065, 12.177], [6.562, 10.084, 13.741], [2.145, 6.267, 9.457], [2.485, 0.048, 14.808], [8.62, 5.064, 6.739], [3.021, 6.167, 8.045], [5.539, 0.977, 11.59], [1.07, 3.222, 18.404], [4.7, 7.623, 10.541], [6.317, 3.013, 15.805], [5.562, 5.095, 13.467], [8.576, 6.948, 13.131], [4.889, 3.174, 15.053], [2.45, 4.68, 5.836], [6.457, 4.384, 8.068], [3.416, 8.642, 6.3], [3.221, 0.674, 7.479], [8.298, 5.887, 9.26], [1.993, 8.897, 7.096], [6.089, 3.212, 7.017], [9.212, 8.277, 13.715], [8.752, 9.887, 7.361], [2.376, 6.126, 6.53], [6.188, 8.374, 7.851], [5.011, 3.895, 6.013], [3.77, 1.806, 9.967], [4.419, 3.997, 13.719], [4.091, 1.711, 11.572], [9.232, 0.253, 6.062], [8.672, 5.409, 10.761], [10.058, 9.506, 14.286], [0.744, 7.982, 7.623], [3.233, 3.182, 7.832], [9.786, 8.64, 7.534], [0.925, 7.324, 9.114], [7.53, 5.58, 7.855], [8.826, 3.444, 6.64], [0.48, 1.343, 7.679], [0.002, 1.269, 6.12], [3.533, 9.895, 5.27], [1.645, 4.799, 10.064], [3.462, 3.5, 6.232], [7.404, 2.807, 6.169], [4.726, 8.61, 7.233], [8.807, 0.345, 8.68], [3.287, 2.171, 5.326], [6.984, 7.157, 12.812], [3.953, 1.818, 8.381], [2.961, 0.865, 12.313], [2.821, 0.724, 5.873], [4.259, 3.128, 12.363], [9.991, 2.781, 5.712], [4.758, 8.746, 11.72], [9.069, 2.975, 8.182], [6.27, 5.81, 12.226], [6.768, 6.92, 7.433], [9.789, 1.638, 8.739], [0.836, 6.633, 6.692], [0.665, 3.548, 10.748], [7.237, 9.408, 7.187], [5.718, 8.237, 9.407], [0.218, 2.128, 9.992], [9.732, 4.244, 10.784], [3.229, 7.18, 5.619], [1.272, 0.677, 5.358], [9.265, 6.602, 11.707], [8.565, 5.681, 14.174], [3.151, 7.22, 10.311], [0.79, 6.057, 14.573], [9.056, 5.405, 21.132], [8.932, 1.974, 17.236], [10.122, 5.415, 24.681], [2.065, 5.421, 24.72], [7.634, 3.673, 22.912], [0.032, 0.211, 20.618], [0.917, 0.166, 24.301], [0.51, 8.893, 15.464], [10.16, 3.665, 22.724], [2.067, 8.915, 24.72], [8.048, 6.699, 16.538], [4.867, 5.427, 24.662], [8.062, 1.999, 18.98], [3.498, 8.92, 23.186], [10.404, 3.653, 20.59], [2.358, 5.578, 18.79], [1.171, 2.065, 20.794], [4.869, 1.926, 24.664], [9.058, 8.981, 21.12], [10.159, 7.167, 22.724], [4.908, 7.172, 22.704], [6.069, 2.094, 17.163], [6.592, 3.441, 19.524], [8.75, 5.423, 23.208], [3.647, 7.127, 19.042], [8.75, 1.923, 23.208], [0.918, 7.168, 24.303], [7.636, 7.175, 22.913], [6.158, 0.175, 24.296], [4.867, 8.924, 24.66], [2.4, 8.85, 19.216], [0.919, 3.667, 24.303], [2.379, 0.167, 22.902], [4.907, 3.67, 22.708], [3.74, 8.916, 20.971], [6.757, 0.552, 19.674], [3.737, 5.474, 21.083], [6.16, 3.674, 24.295], [3.047, 4.755, 14.094], [6.262, 8.723, 20.606], [7.307, 5.425, 24.725], [9.044, 1.948, 20.943], [2.382, 3.67, 22.906], [10.123, 8.923, 24.68], [7.874, 9.153, 19.422], [3.558, 3.852, 19.134], [2.069, 1.916, 24.72], [6.88, 8.974, 17.655], [6.16, 7.175, 24.292], [6.181, 6.494, 18.727], [1.008, 5.324, 20.363], [5.02, 7.069, 20.547], [7.702, 5.332, 19.592], [8.466, 1.202, 12.656], [3.499, 1.92, 23.188], [7.31, 1.926, 24.73], [7.632, 0.176, 22.914], [4.945, 3.836, 20.609], [7.307, 8.926, 24.726], [3.498, 5.422, 23.188], [5.127, 10.481, 20.64], [2.379, 7.17, 22.901], [8.75, 8.926, 23.207], [8.721, 7.202, 19.301], [5.326, 7.237, 16.155], [4.057, 1.888, 20.882], [4.906, 0.173, 22.707], [10.127, 1.917, 24.677], [10.158, 0.163, 22.721], [10.351, 7.186, 20.54], [2.543, 1.972, 19.178], [2.242, 5.524, 16.824], [0.02, 2.946, 16.669], [7.302, 2.291, 14.771], [1.104, 7.303, 18.882], [4.145, 0.06, 18.887], [6.094, 9.863, 12.03], [4.684, 0.877, 17.285], [7.356, 9.534, 11.154], [2.234, 9.111, 15.554], [9.054, 3.868, 19.1], [7.806, 0.792, 14.028], [6.534, 7.354, 17.159], [1.025, 8.892, 20.799], [2.573, 9.1, 17.208], [9.704, 4.685, 16.363], [3.238, 1.756, 17.216], [0.908, 2.411, 15.048], [7.058, 4.411, 16.155], [0.348, 10.321, 13.154], [4.818, 10.396, 16.067], [1.429, 1.455, 13.39], [1.507, 0.223, 19.138], [7.359, 4.839, 11.534], [9.222, 0.114, 19.094], [2.891, 7.636, 14.813], [9.02, 0.017, 15.036], [2.266, 5.985, 15.102]]}, "structure_after_r2SCAN": {"cell_angstrom": [10.5, 10.5, 30.0], "elements": "Si O O O O O Si O O O O O Si Si O Si O O O Si O O O Si O Si Si Si O O Si Si O Si Si Si O O O Si Si O Si O O Si O O O O O Si O Si O O O O Si O Si O Si O O O O O O O O O O O O O O O Hf Hf O O O O O Hf Hf Hf Hf O O O O O O O Hf O Hf Hf O Hf O Hf Hf O O O O O Hf O O O O O O Hf O O O Hf O O Hf Hf O Hf O O Hf O Hf Hf O Hf O O O O O O Hf Hf O Sn O O O V V O V O V V O O O O O O O O Sn O O O O O V", "tags": "110111110011111110000100100001110110001000001000001010101010001011100111111222121221212111212211212222212221112112122112121111122212212211122211111111111111111111111111111", "positions_angstrom": [[8.69, 5.612, 15.625], [6.649, 5.942, 20.88], [5.498, 1.942, 7.839], [5.334, 6.337, 11.139], [1.398, 3.139, 12.081], [6.709, 10.298, 13.656], [2.182, 6.313, 9.451], [2.722, 0.275, 14.788], [8.62, 5.064, 6.739], [3.021, 6.167, 8.045], [5.752, 1.111, 11.425], [1.38, 3.604, 18.286], [4.735, 7.712, 10.558], [6.699, 3.249, 15.68], [5.794, 5.298, 13.523], [8.793, 7.15, 12.986], [5.222, 3.329, 15.008], [2.45, 4.68, 5.836], [6.457, 4.384, 8.068], [3.416, 8.642, 6.3], [3.221, 0.674, 7.479], [8.349, 5.901, 9.225], [1.993, 8.897, 7.096], [6.089, 3.212, 7.017], [9.48, 8.468, 13.537], [8.752, 9.887, 7.361], [2.376, 6.126, 6.53], [6.188, 8.374, 7.851], [5.011, 3.895, 6.013], [3.806, 1.875, 9.975], [4.692, 4.143, 13.687], [4.315, 1.869, 11.524], [9.232, 0.253, 6.062], [8.789, 5.493, 10.714], [10.28, 9.682, 14.191], [0.744, 7.982, 7.623], [3.233, 3.182, 7.832], [9.786, 8.64, 7.534], [0.95, 7.349, 9.124], [7.53, 5.58, 7.855], [8.826, 3.444, 6.64], [0.48, 1.343, 7.679], [0.002, 1.269, 6.12], [3.533, 9.895, 5.27], [1.688, 4.84, 10.028], [3.462, 3.5, 6.232], [7.404, 2.807, 6.169], [4.726, 8.61, 7.233], [8.807, 0.345, 8.68], [3.287, 2.171, 5.326], [7.185, 7.353, 12.766], [3.953, 1.818, 8.381], [3.277, 1.036, 12.404], [2.821, 0.724, 5.873], [4.563, 3.288, 12.317], [9.991, 2.781, 5.712], [4.83, 8.888, 11.696], [9.069, 2.975, 8.182], [6.434, 6.002, 12.236], [6.768, 6.92, 7.433], [9.789, 1.638, 8.739], [0.836, 6.633, 6.692], [0.731, 3.592, 10.685], [7.237, 9.408, 7.187], [5.75, 8.282, 9.415], [0.233, 2.166, 9.982], [9.808, 4.299, 10.828], [3.229, 7.18, 5.619], [1.272, 0.677, 5.358], [9.418, 6.746, 11.557], [8.854, 5.922, 14.065], [3.202, 7.264, 10.31], [1.092, 6.28, 14.438], [9.421, 5.858, 21.002], [9.245, 2.376, 17.1], [10.528, 5.881, 24.56], [2.471, 5.887, 24.599], [8.039, 4.139, 22.791], [0.396, 0.662, 20.494], [1.323, 0.631, 24.18], [0.748, 9.079, 15.372], [10.565, 4.131, 22.603], [2.472, 9.38, 24.6], [8.327, 6.988, 16.439], [5.273, 5.893, 24.541], [8.376, 2.449, 18.837], [3.903, 9.386, 23.065], [10.75, 4.089, 20.461], [2.692, 6.026, 18.666], [1.528, 2.516, 20.687], [5.274, 2.392, 24.543], [9.425, 9.443, 20.995], [10.565, 7.633, 22.603], [5.314, 7.638, 22.583], [6.479, 2.382, 17.082], [6.922, 3.91, 19.381], [9.156, 5.889, 23.087], [3.988, 7.555, 18.94], [9.156, 2.389, 23.087], [1.323, 7.634, 24.182], [8.041, 7.641, 22.792], [6.564, 0.641, 24.175], [5.273, 9.39, 24.539], [2.752, 9.281, 19.12], [1.325, 4.132, 24.182], [2.785, 0.633, 22.782], [5.313, 4.136, 22.587], [4.11, 9.363, 20.868], [7.116, 0.999, 19.584], [4.119, 5.935, 20.978], [6.566, 4.14, 24.174], [3.301, 4.865, 14.083], [6.625, 9.175, 20.475], [7.713, 5.89, 24.604], [9.398, 2.406, 20.83], [2.788, 4.136, 22.785], [10.528, 9.389, 24.559], [8.236, 9.615, 19.298], [3.88, 4.309, 19.038], [2.475, 2.382, 24.599], [7.257, 9.409, 17.53], [6.566, 7.64, 24.172], [6.515, 6.951, 18.607], [1.371, 5.752, 20.252], [5.389, 7.525, 20.417], [8.056, 5.789, 19.463], [8.7, 1.261, 12.532], [3.904, 2.385, 23.068], [7.716, 2.392, 24.609], [8.037, 0.642, 22.793], [5.297, 4.292, 20.479], [7.713, 9.392, 24.605], [3.904, 5.888, 23.067], [5.485, 10.926, 20.515], [2.785, 7.636, 22.78], [9.155, 9.391, 23.086], [9.071, 7.658, 19.187], [5.63, 7.709, 16.079], [4.429, 2.337, 20.758], [5.312, 0.639, 22.586], [10.533, 2.382, 24.556], [10.564, 0.629, 22.6], [10.706, 7.624, 20.412], [2.883, 2.428, 19.053], [2.533, 5.862, 16.714], [0.347, 3.317, 16.548], [7.64, 2.514, 14.62], [1.439, 7.732, 18.774], [4.518, 0.418, 18.752], [6.199, 9.992, 11.956], [5.021, 1.245, 17.168], [7.454, 9.582, 11.111], [2.471, 9.321, 15.477], [9.385, 4.303, 18.982], [8.014, 0.946, 13.911], [6.878, 7.793, 17.035], [1.382, 9.331, 20.691], [2.866, 9.403, 17.113], [10.047, 5.06, 16.267], [3.594, 2.171, 17.128], [1.202, 2.637, 14.983], [7.408, 4.659, 16.037], [0.597, 10.516, 13.099], [5.087, 10.764, 15.948], [1.677, 1.628, 13.346], [1.883, 0.658, 19.04], [7.487, 5.002, 11.553], [9.583, 0.576, 18.977], [3.182, 7.869, 14.717], [9.193, 0.136, 14.943], [2.566, 6.217, 14.967]]}, "run_times": ["melt and quench of 2 cells with the learned potential PET-MAD, 64 runs (171 atoms): 2,137 to 6,844 s each on 4 vCPUs (AMD EPYC, Intel Xeon).", "r²SCAN relaxation, 128 runs (171 atoms): 112 to 1,856 s each on 16 vCPUs (AMD EPYC, Intel Xeon).", "HSE06 single point, 4 runs (171 atoms): 634 to 1,281 s each on 16 vCPUs (AMD EPYC, Intel Xeon)."]}